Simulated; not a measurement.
{"formula": "SrTeS2", "space_group": "C2/c", "property": "relaxed structure and formation energy", "method": {"name": "r²SCAN+rVV10", "program": "dft", "known_error": "On compounds with a large volume per atom in our tests, it missed measured formation enthalpies by 0.06 eV per atom and volumes by 1.7% on average. Its competing phases and elements may have used any of our builds. Put on one zero, their energies agreed within 0.13 meV per atom in nine of ten, but about one magnetic run in fifty ended in another state."}, "notes": ["A learned potential took the relaxation's first steps, and DFT finished it. No distortion of lower symmetry was looked for, except any that an order of spins or orbitals brings, so the crystal may be unstable against one.", "The values with spin–orbit coupling rest on a further run, with no atom moved. All the others leave it out.", "The hull is built from a list of measured and predicted phases of these elements, in the same method. Most of those were relaxed by a learned potential and then loosely by DFT, which in a few left the potential's cell as it was.", "The formation energy is relative to fcc Sr (ferromagnetic in r²SCAN+rVV10, unlike the real metal; the moments lower that metal by about 8 meV per Sr atom), trigonal Te and orthorhombic S₈.", "Our list of phases has no other structure of this formula, so none was compared.", "Without spin–orbit coupling, a narrow gap in r²SCAN+rVV10 of a compound of Sb, Te, Hg or Tl can be too wide as well as too narrow."], "caution": "Some of these results are doubtful; see the notes after them.", "structure": {"cell": {"a": 8.267, "b": 7.835, "c": 7.735, "beta": 116.31}, "sites": [["Sr", "4e", 0, 0.1553, 0.25], ["Te", "4e", 0, 0.6555, 0.25], ["S", "8f", 0.2536, 0.0473, 0.6568]], "relaxed_in": "r²SCAN+rVV10", "before_relaxation": {"source": "a calculated one from the Alexandria database", "space_group": "C2/c", "cell": {"a": 8.282, "b": 7.948, "c": 8.256, "beta": 117.83}, "sites": [["Sr", "4e", 0, 0.1421, 0.25], ["Te", "4e", 0, 0.6405, 0.25], ["S", "8f", 0.2483, 0.0613, 0.6557]]}}, "values": {"formation_energy_eV_per_atom": -1.202, "energy_above_hull_meV_per_atom": 67, "cohesive_energy_eV_per_atom": 3.85, "band_gap_eV": 0.89, "gap_is_direct": false, "least_direct_gap_eV": 0.96, "density_g_per_cm3": 4.13, "volume_Å3_per_atom": 28.07, "magnetic_order": "none", "formation_energy_with_spin_orbit_eV_per_atom": -1.201, "band_gap_with_spin_orbit_eV": 0.91, "least_direct_gap_with_spin_orbit_eV": 0.98, "dimensions_of_bonding": 3, "is_polar": false, "nearest_neighbours_Å": {"Te–S": 2.43, "Sr–S": 2.96}, "neighbours": {"Sr": "6 S (2 at 2.96, 2 at 2.97 and 2 at 3.03 Å) [distorted SrS₆ trigonal prism]", "Te": "2 S at 2.43 Å (98° apart)", "S": "1 Te at 2.43 Å and 3 Sr (1 at 2.96, 1 at 2.97 and 1 at 3.03 Å)"}, "lowest_mixture_of_other_formulas": [{"formula": "SrTeS3", "space_group": "P2_12_12_1", "share_of_atoms": 0.625, "formation_energy_eV_per_atom": -1.035, "structure_is_by_analogy": true}, {"formula": "SrS", "space_group": "Fm-3m", "share_of_atoms": 0.25, "formation_energy_eV_per_atom": -2.489, "structure_is_from": "the Materials Project"}, {"formula": "Te", "share_of_atoms": 0.125}], "energy_above_that_mixture_meV_per_atom": 67}, "notes_on_the_results": {"notes": ["In a separate calculation of its elastic constants at 0 K, a strain lowered the structure's energy, so it came out mechanically unstable. These values are for it undistorted.", "Through its 6 S, Sr shares edges with 4 Sr, and corners with 4 Sr (Sr–S–Sr 148°). That count leaves out Te.", "No moments survive from a start with parallel spins.", "The band gap is indirect, from a point near k = (0.45, 0.51, −0.32) to the zone-boundary point k = (0, 1, 0). The least direct gap lies at a point near k = (1.01, 0, −0.14). Here k is in the reciprocal axes of the conventional cell."]}, "run_times": {"relaxation_and_ground_state": ["The learned potential PET-MAD, first guess at the structure, which DFT may not use (8 atoms): 12 s on 4 vCPUs (AMD EPYC).", "r²SCAN+rVV10 single point, 3 runs (8 atoms): from 9 s (60 k-points) to 24 s (192 k-points) on 4 vCPUs (AMD EPYC), summing to 46 s.", "r²SCAN+rVV10 relaxation (8 atoms, 45 k-points, 6 steps): 19 s on 4 vCPUs (AMD EPYC).", "r²SCAN+rVV10 single point with band energies, 2 runs (8 atoms, 128 k-points): 5 s (bands at 41 k-points) and 11 s (bands at 150 k-points) on 16 vCPUs (AMD EPYC).", "r²SCAN+rVV10 single point with band energies, 2 runs (8 atoms, 128 k-points, bands at 15 k-points): 16 to 21 s each on 4 vCPUs (AMD EPYC).", "r²SCAN+rVV10+SOC single point with band energies (8 atoms, 60 k-points, bands at 13 k-points): 11 s on 16 vCPUs (AMD EPYC).", "Together these used 15 vCPU-minutes."]}}